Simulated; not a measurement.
{"formula": "K2WF6", "space_group": "P4_2/mnm", "property": "refractive index and optical absorption", "method": {"name": "r²SCAN+U by independent particles, moved to HSE06's gap, without excitons, local fields, phonons or spin–orbit coupling", "program": "dft", "known_error": "We have no test on magnets, and in our tests on 54 other crystals with direct gaps over 1.2 eV, it missed the refractive index measured below the gap by 3% on average."}, "notes": ["In a magnet one shift for all transitions is crude, and those within an ion's own shell, which colour many such crystals, are missing. If p, d or f levels of W form a band edge, spin–orbit coupling mixes them, which can brighten a weak or forbidden transition, though not one that parity forbids, and can shrink the spread between polarisations.", "Spin–orbit coupling, which is left out, may change the gap and this spectrum.", "The onsets share the error of HSE06's gap. In our one test on a magnet of a 4d or 5d metal HSE06's gap was about 2 eV wider than the measured one, and in 44 magnetic insulators of 3d metals it missed by 0.7 eV on average.", "The remaining notes are on the crystal's structure and ground state.", "The gap in r²SCAN+U may be too narrow, but a U on Mo or W can also open a gap in a crystal that is really a metal.", "The magnetic orders were compared without spin–orbit coupling, which is strong on W, and can change which is lowest.", "r²SCAN+U can choose the wrong magnetic order, or give one to a crystal that really has none."], "caution": "The crystal's structure or ground state is in some doubt; see the notes after the results.", "structure": {"cell": {"a": 5.451, "c": 11.444}, "sites": [["K", "4e", 0, 0, 0.3364], ["W", "2a", 0, 0, 0], ["F", "4f", 0.2543, 0.2543, 0], ["F", "8j", 0.3324, 0.3324, 0.3673]], "relaxed_in": "r²SCAN+U (U = 3 eV on W)", "starting_structure": "a calculated one from the Alexandria database"}, "values": {"refractive_index_at_long_wavelengths": 1.45, "electronic_permittivity": 2.1, "refractive_index_at_589_nm": 1.46, "refractive_index_at_589_nm_by_polarisation": {"across c": 1.46, "along c": 1.47}, "birefringence_at_long_wavelengths": 0.008, "birefringence_at_589_nm": 0.009, "abbe_number": null, "onset_of_direct_absorption_at_1_per_μm_eV": 6.35, "onset_above_band_gap_eV": 4.18, "onset_of_direct_absorption_at_10_per_μm_eV": 6.4, "direct_absorption_at_589_nm_per_μm": 0, "efficiency_of_an_ideal_solar_cell_0.5_μm_thick_by_direct_absorption_percent": 0.3}, "ground_state": {"method": "r²SCAN+U", "program": "dft", "energy_above_hull_meV_per_atom": 10, "magnetic_order": "ferromagnetic", "kind_of_order_is_decided_in_this_method": false}, "notes_on_the_results": {"notes": ["Every transition is moved down by 0.22 eV, which makes the least direct gap 2.19 eV, as in HSE06. That is also its band gap, to within 0.02 eV.", "The transition across r²SCAN+U's least direct gap, at A, is forbidden or nearly so: its Kane energy 2|p|²/m is under 0.01 eV. No transition at that point up to 3.0 eV higher has a mean Kane energy of 1 eV.", "Direct absorption that is under 1 per μm, but can still matter in a thick piece, begins at the least direct gap of 2.19 eV.", "Some polarisation reaches 1 per μm at 6.34 eV, and at 6.52 eV all of them do, a spread of 0.17 eV. By axis, it is first reached at 6.34 eV across c and 6.52 eV along c.", "Up to 9 eV, the mean ε₂, smoothed by 0.1 eV, has peaks of 1.1 at 6.8 eV, 0.94 at 7.7 eV and 1.8 at 8.6 eV.", "The mean index rises by 0.0071 from 656 to 486 nm, for an Abbe number of 65.3, which doesn't count, since the crystal absorbs at or near those wavelengths.", "Sunlight (AM1.5G) offers 11.1 mA/cm² above the band gap of 2.17 eV, of which a film 500 nm thick on a mirror, with no reflection at its front, absorbs 0.2. With only the radiative loss of a perfect absorber with that gap, a film's efficiency would be 0.3%.", "The remaining notes are on the crystal's structure and ground state.", "The lowest calculated mixture of competing phases rests on the fitted energy of W, with which that metal's compounds are usually off by 0.1 eV for each of its atoms, and seldom by over 0.3. Alloys and other metal-rich compounds of W are left out in r²SCAN+U, and one of them might lower the mixture.", "The magnetic order is undecided, since the lowest states are too close to rank with confidence."]}, "run_times": {"this_property": ["HSE06 single point with band energies, 2 runs (18 atoms, 32 k-points, bands at 1 k-point, spin-polarised): 20 to 32 s each on 16 vCPUs (AMD EPYC).", "PBEsol+U single point, 2 runs (18 atoms, 8 k-points, spin-polarised): 3 to 4 s each on 4 vCPUs (AMD EPYC).", "PBEsol+U search for the lowest filling of the orbitals (18 atoms, 8 k-points, spin-polarised, light settings): 13 s on 4 vCPUs (AMD EPYC).", "r²SCAN+U single point with independent-particle optics (18 atoms, 128 k-points, 153 bands, k·p interpolation between the k-points, spin-polarised): 22 s on 16 vCPUs (AMD EPYC).", "r²SCAN+U single point with independent-particle optics (18 atoms, 128 k-points, 1 k-point for the optics, 39 empty bands, spin-polarised): 24 s on 16 vCPUs (Intel Xeon).", "Together these used 27 vCPU-minutes."]}}